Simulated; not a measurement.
{"formula": "Cu6MnTaSe8", "space_group": "F-43m", "property": "altermagnetism and spin splitting", "method": {"name": "r²SCAN", "program": "dft", "known_error": "Its classing of a given order agreed with a second analysis for all 137 antiferromagnets in our tests, so it is as sure as the calculated order and structure."}, "notes": ["These values belong to the calculated collinear order, which may well not be the real one, and another order would have others.", "The values leave out spin–orbit coupling.", "The remaining notes are on the crystal's structure and ground state.", "r²SCAN can choose the wrong magnetic order, or give one to a crystal that really has none."], "caution": "The crystal's structure or ground state is in some doubt; see the notes after the results.", "values": {"is_altermagnet": false, "largest_spin_moment_within_a_sphere_μB": 2.92}, "structure": {"cell": {"a": 11.28}, "sites": [["Cu", "24f", 0.2487, 0, 0], ["Mn", "4a", 0, 0, 0], ["Ta", "4b", 0.5, 0.5, 0.5], ["Se", "16e", 0.1201, 0.1201, 0.1201], ["Se", "16e", 0.625, 0.625, 0.625]], "relaxed_in": "r²SCAN", "starting_structure": "a calculated one, made by putting other elements into a structure from the Materials Project or the Crystallography Open Database and relaxing it with the learned potential PET-OMat"}, "ground_state": {"method": "r²SCAN", "program": "dft", "energy_above_hull_meV_per_atom": 18, "magnetic_order": "antiferromagnetic"}, "notes_on_the_results": {"notes": ["In the calculated order, spins are opposed in 2/3 of the Mn–Mn pairs at 7.98 Å and in none at 11.28 Å. The real crystal's pattern can be another.", "It isn't an altermagnet, since a translation takes one spin's atoms to the other's, which makes the two spins' bands the same at every k-point. None of the orders that were searched is one.", "The remaining notes are on the crystal's structure and ground state.", "The ground state's band edges weren't searched for again with spin–orbit coupling, so its gap with that may be too wide.", "Calculated moments can open a gap as narrow as this crystal's in one that is really a metal, as r²SCAN's do in TaSe₂, though a real gap may also be wider."]}}